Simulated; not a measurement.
{"material": "amorphous SiO₂/largely crystalline HfO₂ with an oxide layer of 75% Te and 25% Ga", "family": "dipole layers between amorphous silica and largely crystalline hafnia", "design": {"dopant": "Ga", "codopant": "Te", "share": 75}, "added_cations_1e14_per_cm2": {"Ga": 1.81, "Te": 5.44}, "method": "Learned potentials made this structure. NEP89 quenched the two films, and PET-MAD relaxed them, and then, with every mass set to 25 u, melted the middle of the stack at 5000 K, held it at 3200 K for 4.5 ps, cooled it to 1400 K in 9 ps and then to 100 K, and relaxed it. r²SCAN at 500 eV (PAW, Γ point, dipole correction) then relaxed it for up to 12 steps, towards 0.12 eV/Å. Atoms tagged 0 stayed where the potentials put them, and those tagged 2 moved as one body. The undoped stacks' and crystalline oxides' values were calculated beforehand in the DFT code, with the same PAW files. A threshold shift is the vacuum step of a blank, which is the same stack with a layer of HfO₂, less this stack's.", "check_against_measurements": "This method missed its check: for six elements, differences between mean shifts were 0.32 V off, where 0.25 was allowed and predicting no change gives 0.44. That supports a large change's direction, and not its size. The other quantities are unchecked. No measured shift was compared for Ga. No measured shift was compared for Te.", "limits": "There is no silicon channel, gate metal or fixed charge, and the layer was put at the interface by hand. The potentials have no explicit long-range electrostatics. PET-MAD's energies favour large dipoles more than r²SCAN's do, so it probably exaggerates differences between layers. The slab's free faces can set its gap. The melt's height is fixed by an assumed volume for each oxide, which the added thickness mostly repeats.", "note": "This is one small glass. Its step scatters from glass to glass by 0.6 to 1.2 V, depending on the layer, so only the mean of many is a prediction. A state's shares are as the DFT code divides it among the atoms, and another division would give other shares.", "zero_of_the_shifts": "The blank only adds HfO₂ to HfO₂, which should shift nothing, yet its vacuum step lies 0.26 ± 0.05 V from that of the stack with no layer, for an unknown cause. So the zero of these shifts is unsure by about that much, and those from the blank were mostly more negative than the measured ones.", "threshold_shift_of_all_cells_V": {"mean": -0.64, "standard_error": 0.068, "cells": 127, "mean_from_the_stack_with_no_layer": -0.374}, "r2SCAN": {"vacuum_step_hafnia_less_silica_eV": -1.7, "slab_gap_eV": 3.953, "highest_filled_state_shares": {"Si": 0.02, "O": 0.81, "Hf": 0.0, "Te": 0.16, "Ga": 0.01}, "lowest_empty_state_shares": {"Si": 0.01, "O": 0.44, "Hf": 0.06, "Te": 0.47, "Ga": 0.01}, "threshold_shift_V": -0.392, "largest_force_left_eV_per_angstrom": 0.117, "dopants": {"Ga": {"effective_coordination_number": 3.95, "oxygen_bond_angstrom": 1.869, "share_of_its_oxygens_on_Si": 0.12, "share_of_its_oxygens_on_Hf": 0.38}, "Te": {"effective_coordination_number": 3.49, "oxygen_bond_angstrom": 1.947, "share_of_its_oxygens_on_Si": 0.24, "share_of_its_oxygens_on_Hf": 0.62}}, "Si_O_Si_bridges": 45, "oxygens_on_one_Si": 6, "O_O_bonds": 0}, "structure_from_the_learned_potentials": {"cell_angstrom": [10.5, 10.5, 30.0], "elements": "Si O Si Si Si O O O O Si O O Si O O O O O Si O O Si O O Si Si O Si O Si O O O O Si O O Si O Si O O O Si Si O Si Si Si O Si O O O Si O O O O O O O O Si O O O O O Si O O O Hf Hf Hf Hf Hf Hf O Hf O Hf O O O O O Hf Hf O O O O Hf O O O Hf O O O O O Hf O O O O Hf Hf Hf Hf O O O O O O O O Hf O Hf O O O Hf O O O O Hf O O O O Hf O Hf O O Hf O O O O Te O O O O O O Te Te Te O Te O O O Te Ga Ga O O", "tags": "11110110001110111110001100100110001001000111100100111100011001000011011112122121111121212221122221111212121121221211221111211221112211222222122211111111111111111111111", "positions_angstrom": [[9.713, 8.49, 11.866], [9.416, 10.071, 11.889], [6.926, 8.089, 12.122], [2.357, 7.451, 9.753], [8.864, 7.868, 6.562], [9.984, 2.099, 12.053], [1.692, 6.395, 10.829], [5.533, 2.681, 6.9], [7.373, 4.471, 6.26], [2.384, 2.802, 9.116], [5.834, 6.956, 12.477], [9.304, 4.026, 10.521], [4.346, 6.813, 13.106], [10.433, 10.126, 8.791], [5.182, 0.103, 10.93], [8.711, 1.235, 9.96], [9.61, 7.873, 10.354], [3.208, 1.607, 9.84], [8.189, 7.478, 9.627], [9.747, 3.645, 5.611], [7.304, 3.575, 8.704], [9.928, 2.061, 5.991], [8.456, 7.776, 12.664], [0.699, 8.369, 12.498], [4.35, 5.27, 9.02], [6.373, 3.944, 7.41], [2.548, 8.821, 10.674], [0.784, 9.171, 7.779], [3.167, 4.187, 8.901], [1.877, 5.559, 12.248], [1.102, 4.174, 11.977], [6.188, 0.344, 5.881], [8.029, 0.079, 7.726], [1.421, 7.861, 8.464], [0.104, 3.285, 11.118], [2.064, 2.247, 7.652], [4.922, 0.519, 8.234], [5.281, 3.597, 11.232], [10.311, 8.581, 6.642], [8.949, 4.845, 6.393], [3.718, 6.763, 9.099], [1.362, 5.932, 13.726], [5.524, 1.077, 17.251], [8.5, 4.543, 9.244], [4.744, 1.127, 9.748], [1.906, 10.106, 7.095], [2.13, 1.106, 6.519], [8.862, 1.035, 11.551], [5.07, 1.144, 6.734], [5.334, 5.141, 7.751], [5.993, 0.387, 12.323], [4.581, 6.499, 14.681], [5.617, 2.446, 10.122], [7.846, 5.919, 9.77], [7.746, 10.481, 6.121], [3.649, 1.097, 5.935], [9.071, 6.394, 5.888], [5.163, 4.963, 10.377], [3.886, 3.043, 11.972], [9.815, 1.931, 7.62], [0.899, 1.515, 5.52], [7.394, 1.205, 12.18], [9.45, 4.824, 7.95], [9.256, 0.728, 8.559], [8.181, 7.773, 8.047], [7.981, 8.925, 5.681], [3.529, 5.587, 12.441], [6.138, 3.744, 12.585], [8.751, 1.072, 5.404], [2.224, 8.952, 12.287], [7.058, 8.267, 10.502], [0.962, 2.817, 9.85], [4.028, 3.636, 18.603], [7.042, 9.088, 24.167], [5.196, 7.461, 19.285], [8.792, 6.504, 23.068], [5.29, 1.252, 23.066], [3.686, 4.716, 20.515], [5.29, 6.501, 23.069], [7.258, 0.934, 19.031], [7.051, 4.875, 20.458], [2.287, 10.42, 13.036], [5.418, 2.159, 19.06], [5.24, 6.19, 20.94], [1.789, 10.383, 24.537], [6.98, 6.485, 19.125], [0.045, 5.095, 22.589], [1.771, 6.222, 20.974], [0.042, 9.091, 24.168], [1.79, 6.502, 23.073], [0.038, 10.344, 22.584], [1.793, 1.022, 20.814], [8.772, 3.719, 20.744], [3.539, 10.34, 22.582], [0.042, 3.838, 24.17], [7.042, 2.365, 22.778], [1.789, 2.689, 24.593], [3.492, 6.144, 19.037], [8.956, 7.227, 18.747], [0.112, 3.824, 15.589], [0.252, 6.129, 18.918], [8.792, 7.94, 24.595], [3.436, 8.73, 18.721], [5.29, 10.381, 24.538], [6.983, 10.08, 20.5], [0.042, 7.621, 22.778], [0.044, 3.412, 19.042], [6.162, 9.277, 18.626], [8.789, 10.381, 24.542], [3.535, 10.066, 20.456], [8.792, 1.253, 23.068], [3.542, 9.088, 24.166], [10.388, 9.95, 20.394], [1.791, 7.942, 24.596], [8.576, 8.88, 20.184], [7.014, 3.48, 18.934], [7.043, 10.338, 22.582], [3.54, 7.614, 22.78], [3.546, 1.191, 15.607], [8.809, 0.89, 20.961], [8.76, 5.541, 17.293], [4.009, 10.202, 17.046], [0.041, 2.372, 22.775], [8.745, 2.322, 19.249], [4.948, 6.917, 17.253], [7.042, 7.615, 22.779], [8.788, 5.13, 24.54], [1.778, 7.466, 19.336], [0.137, 8.585, 18.84], [5.204, 8.876, 20.792], [5.291, 2.689, 24.592], [3.537, 5.088, 22.586], [0.037, 4.898, 20.5], [5.27, 0.967, 20.824], [7.039, 5.089, 22.584], [3.54, 2.366, 22.779], [5.289, 5.13, 24.542], [3.54, 3.837, 24.17], [8.793, 2.689, 24.595], [1.788, 1.254, 23.064], [5.341, 3.642, 20.778], [5.291, 7.94, 24.593], [7.041, 3.836, 24.168], [1.791, 5.132, 24.549], [8.902, 6.223, 20.808], [8.136, 8.312, 17.214], [1.93, 3.645, 20.562], [4.511, 2.961, 13.804], [3.618, 0.78, 18.827], [5.585, 9.232, 16.081], [2.438, 5.214, 16.49], [3.407, 8.119, 13.006], [2.524, 3.071, 14.206], [8.816, 2.522, 17.173], [1.564, 2.202, 19.203], [1.91, 0.643, 14.835], [8.833, 4.065, 16.109], [6.398, 9.419, 12.863], [7.085, 9.975, 17.045], [5.072, 1.111, 13.445], [2.248, 9.651, 16.001], [1.778, 8.962, 20.731], [6.091, 6.428, 15.857], [1.676, 4.603, 14.987], [3.962, 5.015, 17.334], [10.493, 0.913, 18.984], [5.614, 4.663, 16.345]]}, "structure_after_r2SCAN": {"cell_angstrom": [10.5, 10.5, 30.0], "elements": "Si O Si Si Si O O O O Si O O Si O O O O O Si O O Si O O Si Si O Si O Si O O O O Si O O Si O Si O O O Si Si O Si Si Si O Si O O O Si O O O O O O O O Si O O O O O Si O O O Hf Hf Hf Hf Hf Hf O Hf O Hf O O O O O Hf Hf O O O O Hf O O O Hf O O O O O Hf O O O O Hf Hf Hf Hf O O O O O O O O Hf O Hf O O O Hf O O O O Hf O O O O Hf O Hf O O Hf O O O O Te O O O O O O Te Te Te O Te O O O Te Ga Ga O O", "tags": "11110110001110111110001100100110001001000111100100111100011001000011011112122121111121212221122221111212121121221211221111211221112211222222122211111111111111111111111", "positions_angstrom": [[9.706, 8.463, 11.873], [9.406, 10.044, 11.91], [6.919, 8.065, 12.109], [2.342, 7.432, 9.744], [8.864, 7.868, 6.562], [9.98, 2.067, 12.044], [1.594, 6.375, 10.759], [5.533, 2.681, 6.9], [7.373, 4.471, 6.26], [2.384, 2.802, 9.116], [5.808, 6.95, 12.452], [9.292, 3.994, 10.511], [4.306, 6.77, 13.037], [10.433, 10.126, 8.791], [5.192, 0.069, 10.897], [8.701, 1.21, 9.965], [9.605, 7.874, 10.353], [3.213, 1.606, 9.836], [8.19, 7.474, 9.624], [9.747, 3.645, 5.611], [7.304, 3.575, 8.704], [9.928, 2.061, 5.991], [8.442, 7.742, 12.659], [0.69, 8.32, 12.509], [4.35, 5.27, 9.02], [6.373, 3.944, 7.41], [2.559, 8.769, 10.697], [0.784, 9.171, 7.779], [3.167, 4.187, 8.901], [1.835, 5.54, 12.165], [1.102, 4.134, 11.912], [6.188, 0.344, 5.881], [8.029, 0.079, 7.726], [1.421, 7.861, 8.464], [0.089, 3.238, 11.085], [2.064, 2.247, 7.652], [4.922, 0.519, 8.234], [5.279, 3.592, 11.221], [10.311, 8.581, 6.642], [8.949, 4.845, 6.393], [3.718, 6.763, 9.099], [1.369, 5.807, 13.687], [5.529, 0.691, 17.025], [8.5, 4.541, 9.24], [4.744, 1.119, 9.742], [1.906, 10.106, 7.095], [2.13, 1.106, 6.519], [8.856, 1.004, 11.555], [5.07, 1.144, 6.734], [5.334, 5.141, 7.751], [5.995, 0.352, 12.29], [4.523, 6.231, 14.55], [5.628, 2.427, 10.132], [7.857, 5.916, 9.782], [7.746, 10.481, 6.121], [3.649, 1.097, 5.935], [9.071, 6.394, 5.888], [5.195, 4.949, 10.358], [3.842, 3.062, 11.903], [9.815, 1.931, 7.62], [0.899, 1.515, 5.52], [7.386, 1.19, 12.185], [9.45, 4.824, 7.95], [9.256, 0.728, 8.559], [8.181, 7.773, 8.047], [7.981, 8.925, 5.681], [3.482, 5.622, 12.258], [6.081, 3.7, 12.615], [8.751, 1.072, 5.404], [2.212, 8.924, 12.301], [7.052, 8.262, 10.492], [0.945, 2.774, 9.82], [4.021, 3.248, 18.379], [7.003, 8.664, 23.939], [5.162, 7.076, 19.079], [8.753, 6.08, 22.84], [5.25, 0.828, 22.838], [3.656, 4.308, 20.287], [5.25, 6.077, 22.842], [7.229, 0.545, 18.812], [7.017, 4.474, 20.234], [2.254, 10.417, 12.976], [5.394, 1.762, 18.84], [5.191, 5.777, 20.714], [1.749, 9.959, 24.309], [6.948, 6.11, 18.936], [0.006, 4.671, 22.361], [1.726, 5.81, 20.74], [0.002, 8.666, 23.94], [1.75, 6.078, 22.845], [-0.002, 9.92, 22.356], [1.739, 0.614, 20.568], [8.736, 3.318, 20.52], [3.499, 9.916, 22.354], [0.002, 3.414, 23.942], [7.002, 1.941, 22.55], [1.749, 2.265, 24.366], [3.452, 5.75, 18.814], [8.909, 6.843, 18.501], [-0.03, 3.558, 15.316], [0.209, 5.737, 18.684], [8.752, 7.515, 24.367], [3.399, 8.35, 18.506], [5.25, 9.956, 24.311], [6.948, 9.678, 20.276], [0.002, 7.197, 22.55], [0.012, 3.018, 18.818], [6.134, 8.898, 18.416], [8.749, 9.957, 24.315], [3.501, 9.665, 20.23], [8.752, 0.829, 22.84], [3.502, 8.664, 23.938], [10.356, 9.556, 20.164], [1.751, 7.518, 24.368], [8.544, 8.484, 19.961], [6.983, 3.097, 18.71], [7.003, 9.914, 22.354], [3.5, 7.19, 22.553], [3.47, 1.058, 15.581], [8.776, 0.484, 20.737], [8.679, 5.163, 17.072], [3.937, 9.887, 16.805], [0.001, 1.948, 22.547], [8.711, 1.932, 19.026], [4.937, 6.549, 17.065], [7.002, 7.191, 22.551], [8.748, 4.706, 24.312], [1.734, 7.077, 19.108], [0.096, 8.201, 18.613], [5.164, 8.474, 20.587], [5.251, 2.264, 24.364], [3.497, 4.664, 22.358], [0.005, 4.505, 20.266], [5.242, 0.563, 20.605], [6.999, 4.665, 22.356], [3.5, 1.941, 22.551], [5.249, 4.706, 24.314], [3.5, 3.413, 23.942], [8.753, 2.265, 24.368], [1.748, 0.83, 22.836], [5.306, 3.23, 20.564], [5.252, 7.516, 24.365], [7.001, 3.412, 23.94], [1.751, 4.708, 24.321], [8.869, 5.815, 20.584], [8.049, 7.909, 16.986], [1.905, 3.219, 20.323], [4.41, 2.858, 13.721], [3.6, 0.407, 18.62], [5.517, 8.87, 15.865], [2.408, 4.755, 16.303], [3.387, 8.098, 13.057], [2.366, 2.715, 14.022], [8.784, 2.162, 16.948], [1.52, 1.805, 18.955], [1.825, 0.608, 14.766], [8.708, 3.698, 15.894], [6.405, 9.4, 12.852], [7.02, 9.6, 16.819], [5.028, 1.069, 13.381], [2.214, 9.48, 15.781], [1.739, 8.555, 20.511], [6.065, 6.113, 15.659], [1.553, 4.327, 14.798], [3.95, 4.638, 17.127], [10.445, 0.524, 18.758], [5.604, 4.341, 16.115]]}, "run_times": ["melt and quench of 2 cells with the learned potential PET-MAD, 64 runs (167 atoms): 2,304 to 5,700 s each on 4 vCPUs (AMD EPYC, Intel Xeon).", "r²SCAN relaxation, 128 runs (167 atoms): 124 to 1,288 s each on 16 vCPUs (AMD EPYC, Intel Xeon).", "HSE06 single point, 3 runs (167 atoms): 437 to 602 s each on 16 vCPUs (AMD EPYC)."]}